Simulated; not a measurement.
{"formula": "Te2O3F2", "space_group": "P-1", "property": "Raman spectrum", "method": {"name": "harmonic modes at Γ, from force constants by displacements in r²SCAN+rVV10, and Born charges and Raman tensors by perturbation theory in r²SCAN, with Placzek's formula for a powder's areas at 532 nm and 300 K, off resonance", "program": "The DFT code, with our own scripts for the modes, their symmetries and their areas", "known_error": "In our tests on 40 insulators, half of 110 measured Raman lines were met within 1.4%, and nine in ten within 7%; the line of largest area was the one that is measured strongest in 8 of 10 crystals (whose spectra we took from memory), and no efficiency was set against a measured one."}, "notes": ["Strongest means of largest area. Widths aren't calculated, and a narrow line may stand taller.", "Only a few kinds of bond are examined in naming a mode's motion, so it may also stretch others.", "The values leave out spin–orbit coupling.", "The remaining notes are on the crystal's structure and ground state.", "The gap in r²SCAN+rVV10 is typically 20 to 30% too narrow, by our tests."], "values": {"lines_allowed_by_symmetry": 21, "strongest_line_cm-1": 686, "strongest_line_percent_of_area": 20, "strongest_line_efficiency_1e-9_per_cm_per_sr": 490, "total_efficiency_1e-9_per_cm_per_sr": 2400, "lines": [{"frequency_cm-1": 78, "symmetry": "Ag", "area_percent_of_strongest": 39, "kinetic_energy_and_motion": "Te 90%"}, {"frequency_cm-1": 92, "symmetry": "Ag", "area_percent_of_strongest": 15, "kinetic_energy_and_motion": "Te 71%, F 19%"}, {"frequency_cm-1": 127, "symmetry": "Ag", "area_percent_of_strongest": 14, "kinetic_energy_and_motion": "Te 71%, F 25%"}, {"frequency_cm-1": 140, "symmetry": "Ag", "area_percent_of_strongest": 19, "kinetic_energy_and_motion": "F 42%, Te 37%, O 21%"}, {"frequency_cm-1": 162, "symmetry": "Ag", "area_percent_of_strongest": 4, "kinetic_energy_and_motion": "F 51%, O 38%"}, {"frequency_cm-1": 180, "symmetry": "Ag", "area_percent_of_strongest": 31, "kinetic_energy_and_motion": "F 57%, Te 31%"}, {"frequency_cm-1": 193, "symmetry": "Ag", "area_percent_of_strongest": 11, "kinetic_energy_and_motion": "F 54%, Te 32%"}, {"frequency_cm-1": 198, "symmetry": "Ag", "area_percent_of_strongest": 15, "kinetic_energy_and_motion": "Te 48%, O 33%, F 19%"}, {"frequency_cm-1": 235, "symmetry": "Ag", "area_percent_of_strongest": 4, "kinetic_energy_and_motion": "O 55%, F 31%"}, {"frequency_cm-1": 248, "symmetry": "Ag", "area_percent_of_strongest": 39, "kinetic_energy_and_motion": "Te 44%, F 42%"}, {"frequency_cm-1": 256, "symmetry": "Ag", "area_percent_of_strongest": 52, "kinetic_energy_and_motion": "Te 72%"}, {"frequency_cm-1": 280, "symmetry": "Ag", "area_percent_of_strongest": 19, "kinetic_energy_and_motion": "O 50%, F 38%"}, {"frequency_cm-1": 334, "symmetry": "Ag", "area_percent_of_strongest": 6, "kinetic_energy_and_motion": "O 70%, Te 16%"}, {"frequency_cm-1": 396, "symmetry": "Ag", "area_percent_of_strongest": 6, "kinetic_energy_and_motion": "O 80%"}, {"frequency_cm-1": 432, "symmetry": "Ag", "area_percent_of_strongest": 28, "kinetic_energy_and_motion": "F 86%; stretches Te–F"}, {"frequency_cm-1": 467, "symmetry": "Ag", "area_percent_of_strongest": 4, "kinetic_energy_and_motion": "O 90%; stretches Te–O"}, {"frequency_cm-1": 502, "symmetry": "Ag", "area_percent_of_strongest": 56, "kinetic_energy_and_motion": "F 73%, O 18%; stretches Te–F"}, {"frequency_cm-1": 521, "symmetry": "Ag", "area_percent_of_strongest": 3, "kinetic_energy_and_motion": "O 85%; stretches Te–O"}, {"frequency_cm-1": 640, "symmetry": "Ag", "area_percent_of_strongest": 22, "kinetic_energy_and_motion": "O 93%; stretches Te–O"}, {"frequency_cm-1": 686, "symmetry": "Ag", "area_percent_of_strongest": 100, "kinetic_energy_and_motion": "O 95%; stretches Te–O"}, {"frequency_cm-1": 715, "symmetry": "Ag", "area_percent_of_strongest": 8, "kinetic_energy_and_motion": "O 94%; stretches Te–O"}], "optical_modes_by_where_symmetry_allows_them": {"Raman": "21Ag", "infrared": "18Au"}, "mean_electronic_permittivity": 4.02}, "structure": {"cell": {"a": 5.073, "b": 6.225, "c": 6.821, "alpha": 98.32, "beta": 110.6, "gamma": 92.58}, "sites": [["Te", "2i", 0.1189, 0.4026, 0.2151], ["Te", "2i", 0.364, 0.0279, 0.7552], ["O", "2i", 0.0104, 0.8726, 0.7044], ["O", "2i", 0.14, 0.6838, 0.0665], ["O", "2i", 0.3874, 0.1504, 0.0699], ["F", "2i", 0.1762, 0.4606, 0.708], ["F", "2i", 0.3897, 0.8019, 0.5224]], "relaxed_in": "r²SCAN+rVV10", "starting_structure": "a calculated one from the Materials Project"}, "ground_state": {"method": "r²SCAN+rVV10", "program": "dft", "energy_above_hull_meV_per_atom": 0, "magnetic_order": "none"}, "notes_on_the_results": {"notes": ["In the vibration at 686 cm⁻¹, with the largest move of an atom taken as 0.1 Å, the first-order changes of length include −0.04 to +0.10 Å for Te–O (1.89 to 2.16 Å long, and changing most at 1.89).", "For the three strongest lines, the sites with at least 15% of the kinetic energy are: O2 (75%) and O1 (17%) in the Ag line at 686 cm⁻¹; F1 (72%) in the Ag line at 502 cm⁻¹; Te2 (58%) in the Ag line at 256 cm⁻¹. An element's sites are numbered in the structure's order.", "A separate calculation of its harmonic spectrum, by frozen waves, found no imaginary mode at its own wavevectors."]}, "run_times": {"this_property": ["r²SCAN+rVV10 finite-difference Γ-point phonons with their ground state (14 atoms, 48 k-points): 91 s on 16 vCPUs (AMD EPYC).", "r²SCAN DFPT permittivity and Born charges with their ground state (14 atoms, 48 k-points, further k-points of its own for the field's response): 13 s on 16 vCPUs (AMD EPYC).", "r²SCAN DFPT Raman tensors and χ⁽²⁾ with their ground state (14 atoms, 3×3×3 k-mesh, 60-point k-mesh for the density and further k-points of its own for the field's response): 2.1 min on 16 vCPUs (AMD EPYC).", "Together these used 62 vCPU-minutes."]}}